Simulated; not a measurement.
{"formula": "ScHf2Fe4Si4", "space_group": "C2/m", "property": "electric field gradients and quadrupole couplings", "method": {"name": "r²SCAN", "program": "dft", "known_error": "In our tests on 74 crystals, none a known magnet or with a U, 83 quadrupole couplings lay typically 10% from the measured ones, but small ones can be far off, and in four salts with nearly degenerate d orbitals Fe's Mössbauer splittings were mostly 1.6 to 3 times too large."}, "notes": ["The gradients are for atoms at rest. Vzz is the tensor's principal value of largest size. A coupling is the size of eQVzz/h, for the isotope's tabulated quadrupole moment Q (Stone, IAEA, INDC(NDS)-0833, 2021). A site's number counts its element's sites in the structure's order.", "Spin–orbit coupling is left out, which can move the gradients at and beside Hf. In our tests it moved some heavy elements' by next to nothing, and Bi's in Bi₂Se₃ by over half.", "The gradients are those of the magnetic state, whose order, uneven filling of the orbitals or slight distortion can give a site a gradient or an asymmetry that the structure's symmetry forbids. Where it makes a site's atoms differ, the largest is given. An NQR line leaves out the hyperfine field of that order, which would split it.", "The remaining notes are on the crystal's structure and ground state.", "r²SCAN puts the magnetic metals Cr, Fe and Co too low in energy beside many of their compounds, so one that has been made can seem unstable, most of all where that element is among its competing phases.", "r²SCAN can give a metal moments that are too large, or that the real one lacks, and can choose the wrong order."], "structure": {"cell": {"a": 14.115, "b": 3.892, "c": 6.541, "beta": 116.67}, "sites": [["Sc", "2a", 0, 0, 0], ["Hf", "4i", 0.1239, 0, 0.5993], ["Fe", "4i", 0.3131, 0, 0.0043], ["Fe", "4i", 0.3282, 0, 0.6403], ["Si", "4i", 0.2208, 0, 0.2407], ["Si", "4i", 0.495, 0, 0.3056]], "relaxed_in": "r²SCAN", "starting_structure": "a calculated one from the Open Quantum Materials Database"}, "values": {"sites": {"Sc": {"Vzz_1e21_V_per_m2": -1.74, "asymmetry": 0.7, "Vzz_axis": "at 23° to its shortest bond (to Si)", "isotope": "45Sc", "quadrupole_coupling_size_MHz": 9.27, "highest_NQR_line_MHz": 1.88}, "Hf": {"Vzz_1e21_V_per_m2": -15.2, "asymmetry": 0.37, "isotope": "177Hf", "quadrupole_coupling_size_MHz": 1237, "highest_NQR_line_MHz": 261}, "Fe1": {"Vzz_1e21_V_per_m2": -4.1, "asymmetry": 0.45}, "Fe2": {"Vzz_1e21_V_per_m2": 4.62, "asymmetry": 0.61}, "Si1": {"Vzz_1e21_V_per_m2": -2.44, "asymmetry": 0.55}, "Si2": {"Vzz_1e21_V_per_m2": 3.06, "asymmetry": 0.54}}}, "ground_state": {"method": "r²SCAN", "program": "dft", "energy_above_hull_meV_per_atom": 30, "magnetic_order": "antiferromagnetic"}, "notes_on_the_results": {"notes": ["At Hf, Fe1, Fe2, Si1 and Si2, a coarser mesh of k-points may change the gradient by up to a quarter, or by 0.04 × 10²¹ V/m² where it is small.", "The remaining notes are on the crystal's structure and ground state.", "The crystal's relaxation began in space group Immm with 11 atoms in the primitive cell, and didn't keep that symmetry.", "Against the structure on which the magnetic orders were first compared, the lowest one's relaxation shifts atoms by up to 0.16 Å."]}, "run_times": {"this_property": ["r²SCAN single point with electric field gradients, 2 runs (22 atoms, spin-polarised): 2.2 min (300 k-points) and 4.7 min (735 k-points) on 16 vCPUs (AMD EPYC)."]}}